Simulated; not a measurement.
{"material": "amorphous SiO₂/largely crystalline HfO₂ with an oxide layer of 50% Dy and 50% Pa", "family": "dipole layers between amorphous silica and largely crystalline hafnia", "design": {"dopant": "Dy", "codopant": "Pa", "share": 50}, "added_cations_1e14_per_cm2": {"Dy": 3.63, "Pa": 3.63}, "method": "Learned potentials made this structure. NEP89 quenched the two films, and PET-MAD relaxed them, and then, with every mass set to 25 u, melted the middle of the stack at 5000 K, held it at 3200 K for 4.5 ps, cooled it to 1400 K in 9 ps and then to 100 K, and relaxed it. r²SCAN in our DFT code at 500 eV (PAW, Γ point, dipole correction) then relaxed it for up to 12 steps, towards 0.12 eV/Å. Atoms tagged 0 stayed where the potentials put them, and those tagged 2 moved as one body. The undoped stacks' and crystalline oxides' values were calculated beforehand in our DFT code, with the same PAW files. A threshold shift is the vacuum step of a blank, which is the same stack with a layer of HfO₂, less this stack's. The learned potential is poor for open 4f shells, so it melted Y in place of Dy, and only the DFT relaxation tells the two apart. There Dy is trivalent, with its 4f electrons held in the core, so their levels are left out of the gap.", "check_against_measurements": "This method missed its check: for six elements, differences between mean shifts were 0.32 V off, where 0.25 was allowed and predicting no change gives 0.44. That supports a large change's direction, and not its size. The other quantities are unchecked. Measured with Dy alone, in other stacks: about −0.25 V from a 1 nm cap, of which an unknown share reached the interface (Van Elshocht et al., Journal of Vacuum Science and Technology B 27, 209, 2009). No measured shift was compared for Pa.", "limits": "There is no silicon channel, gate metal or fixed charge, and the layer was put at the interface by hand. The potentials have no explicit long-range electrostatics. PET-MAD's energies favour large dipoles more than r²SCAN's do, so it probably exaggerates differences between layers. The slab's free faces can set its gap. The melt's height is fixed by an assumed volume for each oxide, which the added thickness mostly repeats.", "note": "This is one small glass. Its step scatters from glass to glass by 0.6 to 1.2 V, depending on the layer, so only the mean of many is a prediction. A state's shares are as our DFT code divides it among the atoms, and another division would give other shares.", "caution": "Some of these results are doubtful; see the notes after them.", "zero_of_the_shifts": "The blank only adds HfO₂ to HfO₂, which should shift nothing, yet its vacuum step lies 0.26 ± 0.05 V from that of the stack with no layer, for an unknown cause. So the zero of these shifts is unsure by about that much, and those from the blank were mostly more negative than the measured ones. This layer's mean shift is negative from the blank and positive from the stack with no layer, so the calculation doesn't show which way it moves a threshold.", "threshold_shift_of_all_cells_V": {"mean": -0.192, "standard_error": 0.068, "cells": 128, "mean_from_the_stack_with_no_layer": 0.073}, "r2SCAN": {"vacuum_step_hafnia_less_silica_eV": -1.564, "slab_gap_eV": 3.314, "highest_filled_state_shares": {"O": 0.92, "Si": 0.02, "Hf": 0.01, "Dy": 0.01, "Pa": 0.05}, "lowest_empty_state_shares": {"O": 0.13, "Si": 0.0, "Hf": 0.01, "Dy": 0.0, "Pa": 0.86}, "threshold_shift_V": 0.213, "largest_force_left_eV_per_angstrom": 0.105, "dopants": {"Dy": {"effective_coordination_number": 5.87, "oxygen_bond_angstrom": 2.278, "share_of_its_oxygens_on_Si": 0.33, "share_of_its_oxygens_on_Hf": 0.33}, "Pa": {"effective_coordination_number": 4.86, "oxygen_bond_angstrom": 2.139, "share_of_its_oxygens_on_Si": 0.16, "share_of_its_oxygens_on_Hf": 0.47}}, "Si_O_Si_bridges": 45, "oxygens_on_one_Si": 6, "O_O_bonds": 0}, "structure_from_the_learned_potentials": {"cell_angstrom": [10.5, 10.5, 29.0], "elements": "O O O O Si O O Si O Si O Si O O O O O Si Si O O Si Si Si O Si O O O Si O O O Si Si O O O Si O Si O O Si O Si O O Si O O O O O Si O O O O O O Si O Si Si O O O Si O O Si O O Hf O O O O O Hf O Hf Hf O O O Hf Hf O Hf Hf O O Hf Hf O O O O O O O O O Hf O O Hf Hf O O O O O O O Hf O O O Hf Hf Hf O Hf Hf O O O Hf O O O Hf O O O Hf O Hf O Hf O O O O O O O O Dy Dy O Dy O Pa Pa O O Pa Pa O O O O O Dy", "tags": "111010101100111010101010011111110101000001110000000000011001110011110001112212122212112122222111111122121221212212112121112111222212211221112122111111111111111111111111", "positions_angstrom": [[2.704, 5.191, 11.461], [7.408, 8.364, 9.186], [9.877, 2.439, 11.769], [5.884, 2.443, 5.292], [0.69, 1.643, 11.267], [0.564, 1.267, 5.206], [7.489, 3.543, 11.416], [8.22, 1.629, 8.092], [8.807, 6.316, 9.41], [3.884, 5.39, 10.338], [4.979, 0.571, 7.057], [3.121, 4.092, 7.474], [6.759, 8.832, 11.768], [0.185, 8.749, 9.66], [1.731, 6.895, 13.136], [8.508, 2.124, 5.052], [8.764, 10.104, 10.625], [9.2, 8.319, 5.669], [1.222, 7.906, 8.761], [8.0, 7.351, 5.063], [6.196, 0.159, 9.981], [5.835, 0.018, 8.31], [7.302, 9.424, 10.406], [1.862, 1.843, 8.569], [3.276, 1.653, 5.423], [4.125, 7.88, 8.839], [8.34, 1.973, 9.62], [3.329, 4.824, 8.914], [0.116, 5.73, 11.428], [1.384, 5.487, 12.431], [9.73, 4.075, 9.749], [0.834, 6.308, 8.946], [7.012, 6.582, 7.34], [10.18, 5.626, 9.886], [3.934, 6.487, 5.961], [2.658, 8.3, 9.36], [9.583, 1.3, 7.288], [5.411, 6.386, 5.267], [4.66, 1.943, 6.241], [0.157, 7.94, 5.02], [6.974, 6.236, 5.738], [0.67, 0.063, 11.639], [3.241, 1.8, 9.493], [8.837, 3.072, 10.668], [1.915, 0.639, 7.477], [9.534, 1.0, 5.685], [1.792, 3.168, 7.606], [2.84, 7.321, 5.102], [8.152, 7.243, 8.3], [7.395, 0.229, 7.904], [2.162, 9.77, 5.216], [4.149, 7.168, 7.403], [7.429, 4.682, 5.42], [3.195, 5.057, 6.186], [1.643, 8.293, 5.599], [3.599, 0.103, 11.629], [4.995, 2.213, 11.572], [9.048, 9.944, 5.418], [7.467, 2.858, 7.334], [9.961, 8.387, 12.278], [4.536, 6.849, 10.02], [5.911, 3.584, 11.852], [4.41, 3.12, 7.33], [1.981, 0.748, 5.832], [3.539, 1.598, 11.085], [0.684, 1.738, 9.641], [5.018, 9.15, 8.522], [2.142, 2.17, 11.845], [7.337, 3.072, 5.726], [9.196, 7.953, 7.272], [1.437, 8.235, 7.196], [10.139, 9.373, 11.073], [9.905, 0.337, 17.736], [0.436, 8.604, 20.3], [2.203, 0.542, 23.552], [0.45, 6.941, 23.977], [4.371, 1.091, 14.209], [2.206, 9.789, 21.968], [7.667, 0.536, 19.734], [5.704, 9.796, 21.965], [9.202, 0.544, 23.55], [5.703, 7.269, 22.166], [9.293, 9.765, 19.661], [5.703, 0.546, 23.549], [9.06, 8.24, 18.289], [4.144, 8.989, 13.644], [5.703, 2.019, 22.159], [7.21, 2.107, 18.572], [7.454, 8.383, 22.448], [7.454, 4.501, 23.922], [5.702, 5.796, 23.554], [0.454, 3.129, 22.45], [3.954, 4.5, 23.925], [0.486, 3.286, 20.275], [7.22, 7.37, 18.386], [0.497, 1.997, 18.465], [9.094, 2.827, 18.585], [2.634, 6.216, 18.735], [2.04, 3.515, 18.224], [9.695, 5.205, 17.65], [0.453, 4.499, 23.922], [9.204, 7.264, 22.156], [7.256, 1.27, 16.755], [7.456, 6.943, 23.976], [5.256, 1.192, 19.093], [7.454, 3.133, 22.448], [2.203, 7.262, 22.162], [8.99, 9.267, 15.341], [3.952, 8.381, 22.452], [9.263, 4.543, 19.702], [7.453, 9.751, 23.924], [0.452, 9.748, 23.919], [7.401, 3.377, 20.366], [2.203, 2.012, 22.161], [5.812, 3.606, 18.279], [2.477, 1.047, 18.672], [3.951, 6.942, 23.98], [5.865, 4.752, 19.894], [9.204, 2.015, 22.161], [1.773, 8.876, 14.854], [3.946, 3.708, 20.18], [2.02, 4.708, 19.861], [3.952, 3.132, 22.45], [3.895, 7.761, 18.416], [7.681, 5.795, 19.603], [1.995, 9.944, 19.853], [2.202, 5.792, 23.554], [5.702, 4.547, 21.967], [3.952, 1.692, 23.976], [3.954, 9.75, 23.926], [3.876, 2.516, 18.312], [7.452, 1.693, 23.974], [9.2, 9.792, 21.966], [5.066, 6.226, 14.369], [5.882, 9.96, 19.892], [9.204, 4.542, 21.964], [0.453, 1.69, 23.98], [0.319, 5.821, 19.927], [6.913, 5.613, 14.944], [7.448, 8.594, 20.326], [9.203, 5.795, 23.548], [0.322, 0.633, 20.033], [0.454, 8.378, 22.448], [2.205, 4.541, 21.969], [2.105, 8.771, 18.266], [0.342, 0.761, 14.404], [5.8, 8.864, 18.255], [6.967, 6.521, 16.651], [5.904, 3.872, 13.431], [3.945, 9.006, 20.226], [0.83, 6.411, 15.924], [5.574, 10.33, 12.664], [10.311, 7.875, 14.272], [7.166, 1.04, 13.978], [0.519, 7.124, 18.13], [0.069, 2.674, 16.389], [10.175, 4.628, 15.621], [9.243, 0.712, 15.585], [8.845, 6.06, 14.5], [0.886, 4.518, 13.655], [5.892, 2.236, 15.102], [3.324, 7.369, 14.641], [5.188, 4.624, 10.88], [4.089, 7.725, 16.512], [4.285, 2.621, 16.414], [7.548, 3.825, 15.56], [5.31, 6.505, 19.199], [2.42, 0.082, 13.651]]}, "structure_after_r2SCAN": {"cell_angstrom": [10.5, 10.5, 29.0], "elements": "O O O O Si O O Si O Si O Si O O O O O Si Si O O Si Si Si O Si O O O Si O O O Si Si O O O Si O Si O O Si O Si O O Si O O O O O Si O O O O O O Si O Si Si O O O Si O O Si O O Hf O O O O O Hf O Hf Hf O O O Hf Hf O Hf Hf O O Hf Hf O O O O O O O O O Hf O O Hf Hf O O O O O O O Hf O O O Hf Hf Hf O Hf Hf O O O Hf O O O Hf O O O Hf O Hf O Hf O O O O O O O O Dy Dy O Dy O Pa Pa O O Pa Pa O O O O O Dy", "tags": "111010101100111010101010011111110101000001110000000000011001110011110001112212122212112122222111111122121221212212112121112111222212211221112122111111111111111111111111", "positions_angstrom": [[2.777, 5.142, 11.454], [7.415, 8.356, 9.207], [9.908, 2.497, 11.735], [5.884, 2.443, 5.292], [0.706, 1.664, 11.258], [0.564, 1.267, 5.206], [7.553, 3.649, 11.344], [8.22, 1.629, 8.092], [8.842, 6.342, 9.417], [3.898, 5.423, 10.294], [4.979, 0.571, 7.057], [3.121, 4.092, 7.474], [6.734, 8.909, 11.794], [0.173, 8.9, 9.557], [1.862, 6.938, 13.051], [8.508, 2.124, 5.052], [8.737, 10.146, 10.638], [9.2, 8.319, 5.669], [1.226, 7.991, 8.762], [8.0, 7.351, 5.063], [6.187, 0.171, 9.976], [5.835, 0.018, 8.31], [7.295, 9.421, 10.41], [1.862, 1.843, 8.569], [3.276, 1.653, 5.423], [4.1, 7.924, 8.818], [8.362, 1.996, 9.614], [3.317, 4.844, 8.897], [0.177, 5.684, 11.426], [1.463, 5.515, 12.412], [9.794, 4.106, 9.677], [0.874, 6.397, 8.998], [7.012, 6.582, 7.34], [10.222, 5.66, 9.887], [3.934, 6.487, 5.961], [2.66, 8.436, 9.335], [9.583, 1.3, 7.288], [5.411, 6.386, 5.267], [4.66, 1.943, 6.241], [0.157, 7.94, 5.02], [6.974, 6.236, 5.738], [0.658, 0.093, 11.626], [3.252, 1.81, 9.464], [8.891, 3.126, 10.609], [1.915, 0.639, 7.477], [9.534, 1.0, 5.685], [1.792, 3.168, 7.606], [2.84, 7.321, 5.102], [8.152, 7.243, 8.3], [7.395, 0.229, 7.904], [2.162, 9.77, 5.216], [4.149, 7.168, 7.403], [7.429, 4.682, 5.42], [3.195, 5.057, 6.186], [1.643, 8.293, 5.599], [3.687, 0.213, 11.664], [5.049, 2.344, 11.436], [9.048, 9.944, 5.418], [7.467, 2.858, 7.334], [10.0, 8.323, 12.109], [4.456, 6.921, 10.033], [5.969, 3.715, 11.731], [4.41, 3.12, 7.33], [1.981, 0.748, 5.832], [3.581, 1.675, 11.046], [0.688, 1.743, 9.636], [5.058, 9.135, 8.494], [2.167, 2.208, 11.819], [7.337, 3.072, 5.726], [9.196, 7.953, 7.272], [1.437, 8.235, 7.196], [10.14, 9.423, 11.008], [9.819, 0.556, 17.591], [0.395, 8.844, 20.064], [2.128, 0.821, 23.348], [0.375, 7.22, 23.772], [4.538, 1.538, 13.995], [2.131, 10.068, 21.763], [7.578, 0.752, 19.545], [5.629, 10.075, 21.76], [9.127, 0.822, 23.346], [5.628, 7.548, 21.961], [9.225, 10.024, 19.459], [5.628, 0.825, 23.344], [8.997, 8.474, 18.127], [4.494, 9.451, 13.828], [5.628, 2.298, 21.954], [7.146, 2.357, 18.449], [7.379, 8.662, 22.244], [7.379, 4.779, 23.717], [5.628, 6.074, 23.349], [0.38, 3.407, 22.246], [3.879, 4.778, 23.72], [0.424, 3.528, 20.089], [7.156, 7.621, 18.171], [0.43, 2.245, 18.313], [9.029, 3.064, 18.452], [2.557, 6.529, 18.699], [1.972, 3.778, 18.026], [9.727, 5.424, 17.541], [0.378, 4.777, 23.717], [9.129, 7.543, 21.951], [7.256, 1.63, 16.596], [7.381, 7.222, 23.771], [5.185, 1.431, 18.932], [7.379, 3.412, 22.243], [2.128, 7.54, 21.958], [9.14, 9.493, 15.172], [3.877, 8.66, 22.248], [9.198, 4.8, 19.526], [7.378, 10.029, 23.719], [0.377, 10.027, 23.714], [7.312, 3.645, 20.175], [2.128, 2.29, 21.956], [5.745, 3.853, 18.07], [2.401, 1.295, 18.491], [3.876, 7.22, 23.776], [5.782, 5.017, 19.682], [9.129, 2.293, 21.956], [2.047, 9.019, 14.571], [3.88, 3.966, 19.994], [1.95, 4.953, 19.682], [3.878, 3.411, 22.245], [3.832, 7.959, 18.111], [7.607, 6.029, 19.354], [1.952, 10.165, 19.626], [2.128, 6.071, 23.349], [5.628, 4.826, 21.762], [3.878, 1.97, 23.772], [3.88, 10.029, 23.721], [3.806, 2.749, 18.135], [7.377, 1.972, 23.769], [9.126, 10.071, 21.761], [5.405, 6.639, 13.888], [5.778, 10.166, 19.669], [9.129, 4.82, 21.76], [0.378, 1.968, 23.775], [0.247, 6.063, 19.806], [7.131, 5.949, 14.67], [7.34, 8.825, 20.104], [9.128, 6.073, 23.343], [0.269, 0.863, 19.851], [0.379, 8.657, 22.243], [2.13, 4.819, 21.764], [2.088, 9.041, 17.986], [0.519, 0.89, 14.362], [5.689, 9.104, 17.975], [7.03, 6.811, 16.394], [5.935, 4.064, 13.3], [3.872, 9.232, 20.024], [0.753, 6.665, 15.845], [5.777, 10.65, 12.574], [10.52, 8.114, 14.146], [7.269, 1.312, 13.948], [0.465, 7.391, 18.031], [-0.03, 2.817, 16.24], [10.218, 4.877, 15.539], [9.316, 0.94, 15.429], [9.038, 6.344, 14.304], [0.993, 4.587, 13.671], [5.974, 2.572, 15.021], [3.644, 7.644, 14.26], [5.282, 4.736, 10.727], [3.941, 7.348, 16.298], [4.222, 2.722, 16.261], [7.775, 4.175, 15.32], [5.264, 6.765, 18.966], [2.624, 0.42, 13.704]]}, "notes_on_the_results": {"known_limit": "Where our DFT code holds a lanthanide's 4f shell in the core, it uses pslibrary's PAW files with an added f projector. That projector was set by agreement with VASP, so a repeat in VASP isn't wholly independent. "}, "run_times": ["melt and quench of 2 cells with the learned potential PET-MAD, 64 runs (168 atoms): 2,068 to 5,717 s each on 4 vCPUs (AMD EPYC, Intel Xeon).", "r²SCAN relaxation in our DFT code, 128 runs (168 atoms): 324 to 1,745 s each on 16 vCPUs (AMD EPYC, Intel Xeon).", "HSE06 single point in our DFT code, 4 runs (168 atoms): 558 to 1,203 s each on 16 vCPUs (AMD EPYC, Intel Xeon)."]}